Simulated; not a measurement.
{"material": "amorphous Al₆₁Zr₃₉ oxide", "nominal_atomic_percent": {"Al": 22.63, "O": 62.89, "Zr": 14.47}, "how_its_cells_were_made": "The learned potential PET-MAD-S 1.6 cooled 6 melts of about 97 atoms (starting temperature 3300 to 3900 K) at 72 to 86 K/ps, with its pressure corrected to DFT's, to 45% of their starting temperature, and then to 300 K in a few ps. VASP, in r²SCAN+rVV10 without spin, then relaxed each glass's atoms and volume at 0 K. Springs kept the hot anions from pairing. So fast a quench leaves more disorder than a real glass has, and the composition may really crystallise or unmix.", "cell": "Number 1 of 6. One cell's values scatter about the glass's.", "atoms_in_the_cell": {"Al": 22, "O": 61, "Zr": 14}, "structure": {"method": "A learned potential's quench, last relaxed in r²SCAN+rVV10 by our DFT code.", "cubic_cell_side_angstrom": 10.375, "positions_angstrom": {"Al": [[4.03, 10.28, 6.96], [2.78, 8.3, 3.75], [6.89, 6.36, 9.74], [3.5, 6.43, 10.08], [6.24, 8.33, 7.46], [9.48, 4.89, 0.18], [9.18, 2.58, 8.23], [6.8, 1.98, 3.93], [9.68, 4.07, 3.57], [5.07, 5.7, 7.13], [8.77, 9.15, 2.88], [9.69, 1.05, 5.51], [1.3, 2.21, 2.93], [3.84, 3.22, 4.49], [2.48, 0.48, 4.84], [0.22, 7.29, 9.81], [2.23, 5.13, 2.27], [3.17, 3.22, 0.57], [0.28, 6.99, 2.58], [6.43, 0.83, 7.8], [1.11, 9.96, 1.7], [9.78, 5.71, 7.29]], "O": [[4.5, 8.19, 3.26], [6.41, 6.7, 8.12], [9.66, 3.31, 9.79], [9.31, 7.43, 3.72], [5.59, 3.03, 4.65], [6.97, 9.62, 8.39], [0.65, 5.27, 3.49], [9.4, 0.89, 9.5], [6.6, 8.11, 5.75], [3.28, 1.37, 6.26], [9.21, 9.93, 6.81], [0.36, 1.18, 1.84], [7.67, 4.96, 0.07], [0.93, 0.09, 5.53], [9.3, 3.92, 1.82], [4.91, 3.33, 1.19], [2.81, 1.92, 3.82], [7.49, 2.18, 7.72], [0.63, 8.27, 7.42], [6.42, 6.05, 2.82], [5.43, 6.04, 0.38], [9.72, 8.79, 9.57], [7.13, 1.48, 10.3], [7.06, 8.52, 3.16], [10.32, 8.69, 1.98], [3.8, 6.52, 6.02], [5.41, 3.92, 7.49], [8.31, 0.03, 1.66], [5.76, 0.21, 6.24], [7.19, 2.6, 2.31], [5.83, 0.66, 3.31], [3.84, 6.03, 8.4], [2.99, 5.12, 0.69], [3.35, 4.68, 3.6], [8.04, 1.98, 5.14], [3.07, 3.88, 5.97], [9.16, 10.03, 4.33], [0.0, 6.26, 0.97], [2.72, 3.02, 9.26], [10.31, 1.75, 7.17], [5.69, 9.74, 0.65], [0.07, 2.58, 4.15], [1.68, 7.69, 5.08], [1.72, 9.9, 0.09], [4.73, 1.0, 8.41], [3.62, 9.48, 5.24], [1.93, 7.21, 9.41], [4.52, 8.67, 7.76], [6.33, 5.5, 5.83], [8.99, 6.84, 6.19], [8.92, 4.16, 7.21], [2.51, 9.88, 8.02], [1.12, 5.69, 6.83], [3.93, 8.04, 0.4], [2.16, 9.85, 3.14], [2.11, 6.99, 2.65], [1.85, 3.39, 1.79], [9.65, 6.01, 9.02], [3.72, 1.24, 0.69], [7.4, 7.75, 0.31], [8.28, 4.64, 4.44]], "Zr": [[2.19, 5.58, 5.16], [0.34, 10.22, 8.17], [7.99, 9.68, 10.15], [3.69, 2.84, 7.64], [6.46, 4.51, 1.64], [7.52, 6.59, 4.58], [10.1, 8.55, 5.58], [5.68, 1.29, 1.29], [7.2, 3.67, 6.2], [9.01, 1.98, 0.93], [5.65, 9.4, 4.51], [3.6, 9.91, 9.9], [2.58, 7.58, 7.46], [5.64, 7.81, 1.58]]}}, "density": {"method": "The volume that VASP's r²SCAN+rVV10 gave after the learned potential's quench.", "known_error": "It was 4% from the measured density (root mean square) in 45 oxide glasses and dense films.", "g_per_cm3": 4.23}, "thermal_conductivity": {"method": "Calculated by the harmonic theory of Allen and Feldman, in r²SCAN+rVV10 without spin, by our plane-wave PAW DFT code. That relaxed the cell's atoms again at its volume, to 0.003 eV/Å, and found its force constants by perturbation theory, at 500 eV and Γ. They were interpolated to 4×4×4 wavevectors, with the long-ranged forces of the Born charges. A mode's diffusivity sums its couplings to the others by the heat flux, and we gave that sum's delta function a Gaussian's standard deviation of 1.4 meV, which is four spacings of the lower half of the modes. The modes have Bose–Einstein statistics, and the structure is frozen at every temperature. Anharmonicity, the long free paths of sound waves, any electrons' heat and a film's interfaces are left out.", "known_error": "It usually reads low, and it failed its check on films. For about 55 bulk oxide glasses at room temperature, it gave a median 0.8 of the measured value, and 0.65 to 1.1 for eight in ten. About a quarter of those were measured as diffusivities, which we multiplied by our own heat capacities. For 19 oxide and nitride films the median was 0.8 too, but that range was 0.5 to 1.6, and it predicted the changes between one laboratory's films no better than assuming none. In–Zn and In–Ga–Zn oxides read 0.45 to 0.75, and no oxide of Hf or Zr could be checked. Other temperatures are nearly unchecked, and the cold values can be much lower still, as Si₃N₄'s was at 100 K.", "at_300_k_w_per_m_k": 1.15, "along_x_y_and_z_at_300_k_w_per_m_k": [1.07, 1.28, 1.09], "by_temperature_w_per_m_k": {"100 K": 0.485, "150 K": 0.728, "200 K": 0.912, "250 K": 1.05, "300 K": 1.15, "400 K": 1.28, "500 K": 1.35, "600 K": 1.39}}, "dielectric_response": {"method": "Perturbation theory in r²SCAN+rVV10 by our DFT code, on a shifted 2×2×2 mesh, with the ions' part from the harmonic modes at Γ. One soft mode can dominate that part in a cell.", "known_error": "These weren't themselves checked against measurements. In 356 oxide cells both constants were a median 2% above those of a method in VASP, whose static constant erred by about 25% against measured oxides. That one was 1.6 to 1.8 times too high for five of nine films with much La or Zr, and only 0.4 to 0.6 of the four highest measured constants, those of Nb₂O₅, SrTa₂O₆, LaLuO₃ and a bismuth borate.", "electronic_dielectric_constant": 3.58, "static_dielectric_constant": 12.8, "mean_born_charges_e": {"Al": 2.92, "O": -2.12, "Zr": 4.66}}, "run_times": ["r²SCAN+rVV10 relaxation, perturbation theory with a field and Allen–Feldman sums in our DFT code (97 atoms): 411 s on 16 vCPUs (AMD EPYC)."]}